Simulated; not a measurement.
{"formula": "Sr6MgRu2O12", "space_group": "C2/m", "property": "band gap and magnetic moments under pressure", "method": {"name": "r²SCAN, from cells of slightly less and more volume with the shape and atoms relaxed, at 0 K", "program": "dft", "known_error": "In our tests of r²SCAN on nine mostly stiff crystals without moments, the gap's dE/d ln V was on average 1.0 eV from the measured one and its dE/dP 7 meV per GPa, though a soft crystal's error per GPa can be many times that, and those tests say nothing of a magnet's slopes."}, "notes": ["The remaining notes are on the crystal's structure and ground state.", "r²SCAN can choose the wrong magnetic order, or give one to a crystal that really has none."], "caution": "Some of these results are doubtful; see the notes after them.", "values": {"gap_slope_with_pressure_meV_per_GPa": 1.4, "gap_slope_with_log_volume_eV": -0.18, "least_direct_gap_slope_with_log_volume_eV": null, "log_moment_slope_with_log_volume": 0.34, "hydrostatic_bulk_modulus_GPa": 124}, "structure": {"cell": {"a": 16.541, "b": 5.516, "c": 6.903, "beta": 113.54}, "sites": [["Sr", "4i", 0.1128, 0, 0.7081], ["Sr", "4i", 0.2084, 0, 0.2913], ["Sr", "4i", 0.4512, 0, 0.7107], ["Mg", "2a", 0, 0, 0], ["Ru", "4i", 0.334, 0, 0.001], ["O", "4e", 0.25, 0.25, 0], ["O", "4i", 0.057, 0, 0.3317], ["O", "4i", 0.281, 0, 0.6839], ["O", "4i", 0.3853, 0, 0.315], ["O", "8j", 0.086, 0.2585, -0.0002]], "relaxed_in": "r²SCAN", "starting_structure": "a guess, made by putting other elements into another crystal's structure, and relaxing or resizing it with learned potentials"}, "ground_state": {"method": "r²SCAN", "program": "dft", "energy_above_hull_meV_per_atom": 0, "band_gap_eV": 1.41, "magnetic_order": "antiferromagnetic"}, "notes_on_the_results": {"notes": ["With 2% less and more volume (steps of 0.02 in ln V), and the shape and atoms relaxed, in the same magnetic order, the pressure changes by +2.60 and −2.36 GPa, which is a bulk modulus of 124 GPa. Each 1% of volume changes a by 0.35%, b by 0.34% and c by 0.32%, and the angles too.", "The r²SCAN gap changes by +3 meV when squeezed and by −4 meV when stretched, so dE/d ln V is −0.18 eV and dE/dP is 1.4 meV per GPa.", "The least direct gap is given no slope, since the cell folds the bands of a smaller one.", "The integral of the spin density's size, which is 0.26 μB per atom, changes by −0.70% when squeezed and by +0.67% when stretched, so d ln m/d ln V is 0.34.", "A slope of under 1 eV in the volume is within the method's error, so even its sign is unsure.", "The remaining notes are on the crystal's structure and ground state.", "Without a U, the gap in r²SCAN of a compound with moments on an open d shell can be several times too narrow.", "The ground state leaves out spin–orbit coupling, which is strong on Ru, and can change or remove the moments, and with them the order and any gap."]}, "run_times": {"this_property": ["r²SCAN relaxation in a fixed cell, 7 runs (21 atoms, 144 k-points, spin-polarised): from 55 s (2 steps) to 99 s (5 steps) on 16 vCPUs (AMD EPYC), summing to 9.1 min.", "r²SCAN single point with band energies, 3 runs (21 atoms, 144 k-points, bands at 27 k-points, spin-polarised): 35 to 96 s each on 16 vCPUs, summing to 2.9 min.", "Together these used 3.2 vCPU-hours."]}}